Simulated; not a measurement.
{"formula": "BaRh2(SeO3)4", "space_group": "P2/c", "property": "spin–orbit splittings at the band edges", "method": {"name": "r²SCAN with spin–orbit coupling", "program": "dft", "known_error": "In our tests on 11 semiconductors with no atom heavier than tellurium, r²SCAN's split-off energies were typically 5% under the measured ones (in Carrier and Wei, arXiv:cond-mat/0403409), while its gaps are usually too narrow, and its spin splittings have had only one test against measurement (Sakano et al., arXiv:1205.3005)."}, "notes": ["The bands, and so the gap, were made self-consistent with spin–orbit coupling, with no atom moved.", "The crystal has an inversion, which with time reversal keeps every level twofold, so no band's spins are split.", "Coordinates of k are in the reciprocal axes of the conventional cell.", "The remaining notes are on the crystal's structure and ground state.", "In our tests on compounds of Rh, Ir, Pd, Pt or Au with oxygen or a halogen, the gap in r²SCAN was typically 30 to 50% narrower than HSE06's, which may itself be too wide."], "values": {"r²SCAN_gap_without_the_coupling_eV": 1.91, "r²SCAN_gap_with_the_coupling_eV": 1.9, "valence_top_at": "near k = (0.42, 0.5, −0.33)", "conduction_bottom_at": "near k = (0.17, 0, −0.08)", "valence_spin_splitting_meV": 0, "valence_spin_splitting_coefficient_α_eV_Å": 0, "conduction_spin_splitting_meV": 0, "conduction_spin_splitting_coefficient_α_eV_Å": 0}, "structure": {"cell": {"a": 9.979, "b": 5.252, "c": 13.927, "beta": 130.86}, "sites": [["Ba", "2e", 0, 0.4181, 0.25], ["Rh", "2a", 0, 0, 0], ["Rh", "2b", 0.5, 0.5, 0], ["Se", "4g", 0.2493, 0.496, 0.0924], ["Se", "4g", 0.3537, 0.0139, 0.8215], ["O", "4g", 0.081, 0.3161, 0.9624], ["O", "4g", 0.1463, 0.0818, 0.187], ["O", "4g", 0.1886, 0.2109, 0.5208], ["O", "4g", 0.2939, 0.2922, 0.8497], ["O", "4g", 0.3508, 0.1816, 0.4188], ["O", "4g", 0.4301, 0.4403, 0.1072]], "relaxed_in": "r²SCAN", "starting_structure": "a guess, made by putting other elements into another crystal's structure, and relaxing or resizing it with learned potentials"}, "ground_state": {"method": "r²SCAN", "program": "dft", "energy_above_hull_meV_per_atom": 0, "magnetic_order": "none"}, "notes_on_the_results": {"notes": ["Without the coupling, neither edge is a threefold level that lies clear of the other bands, so no split-off energy is given."]}, "run_times": {"this_property": ["r²SCAN+SOC single point with band energies (38 atoms, 24 k-points, with a search for the band edges over many further k-points): 44 s on 16 vCPUs (AMD EPYC)."]}}